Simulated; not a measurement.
{"formula": "TiMoAuAl", "space_group": "Pmmm", "property": "Bader charges", "method": {"name": "r²SCAN, with Bader's analysis of the density", "program": "our DFT code", "known_error": "In our tests on over 100 crystals, our DFT code's and VASP's mean charges of an element differed by 0.01 e in the median, and by about 0.3 e at most, in perchlorates, where our DFT code's match a calculation with all the electrons."}, "notes": ["A Bader charge is not an oxidation state: in a salt it's usually smaller, and in an alloy it also counts how the atoms share the space.", "Our own script averages the atoms' charges, and gives any maximum of the density on a bond between two like atoms of a non-metal or metalloid to those atoms.", "Electrons between the atoms, as in an electride, count as an atom's unless the density has a maximum there.", "The values leave out spin–orbit coupling."], "structure": {"cell": {"a": 3.423, "b": 4.107, "c": 4.429}, "sites": [["Ti", "1a", 0, 0, 0], ["Mo", "1f", 0.5, 0.5, 0], ["Au", "1d", 0.5, 0, 0.5], ["Al", "1g", 0, 0.5, 0.5]], "relaxed_in": "r²SCAN", "starting_structure": "a calculated one from the Alexandria database"}, "values": {"mean_charges_e": {"Ti": 1.34, "Mo": -0.51, "Au": -2.02, "Al": 1.2}, "mean_basin_volumes_Å3": {"Ti": 9.8, "Mo": 19.1, "Au": 24.2, "Al": 9.2}}, "ground_state": {"method": "r²SCAN", "program": "our DFT code", "energy_above_hull_meV_per_atom": 37, "magnetic_order": "none"}, "run_times": {"this_property": ["Our DFT code, r²SCAN single point with Bader charges (4 atoms, 3,388 k-points): 41 s on 4 vCPUs (AMD EPYC)."]}}